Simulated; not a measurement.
{"formula": "Ba2NiTeO6", "space_group": "R-3m", "property": "surface energy and band edges", "of": {"face": "(1 0 -1 4)", "termination": "half a plane of Ba, with O at 0.13 Å beneath it as cut"}, "method": {"name": "r²SCAN+U (U = 2.4 eV on Ni) on a slab, with HSE06 for the band edges that are marked so", "program": "dft", "known_error": "Magnets with a gap are untested, and on ten faces of other crystals ionisation energies were on average 0.8 eV too low in r²SCAN and 0.4 eV off in HSE06, and up to 1.7 and 1.1 too low. No slab in those tests had a U."}, "notes": ["The slab was started in the crystal's magnetic order, and no other was tried at the face.", "The band edges are the crystal's own, and leave out the face's states in the gap.", "The moments are sizes, for each element's outermost atoms, however deep those lie. Each is within a sphere whose radius is about 0.4 of its atom's shortest bond, so a change in that bond at the face changes the value by that alone.", "The cut leaves half of one plane on each side, and a face that ends in a whole plane can have very different values.", "The cut breaks 29.5 Ba–O (2.85 to 3.10 Å) and 5.9 Ni–O (2.03 Å) bonds per nm², for the two new faces together.", "With a U, the d or f electrons at a face may have several states, and no other was sought.", "The slab is bare and stoichiometric. A learned potential (PET-OMat) chose its cut and starting positions, from which r²SCAN+U relaxed it, with its middle held. A reconstruction may have been missed.", "The values leave out spin–orbit coupling.", "The remaining notes are on the crystal's structure and ground state.", "In our tests on oxides of divalent Mn or Ni, the gap in r²SCAN with a U was mostly too narrow, by up to 1.8 eV.", "r²SCAN+U can choose the wrong magnetic order, or give one to a crystal that really has none."], "values": {"surface_energy_J_per_m2": 1.14, "ionisation_energy_eV": 4.69, "electron_affinity_eV": 1.37, "ionisation_energy_hse06_eV": 5.31, "electron_affinity_hse06_eV": 1.01, "gap_at_face_eV": 2.42, "filled_surface_states_above_valence_top_eV": 0.2, "empty_surface_states_below_conduction_bottom_eV": 0.69, "tensile_surface_stress_averaged_over_directions_N_per_m": 0.2, "outer_atoms_move_out_from_slab_middle_A": {"Ba": -0.2}, "moment_within_spheres_of_topmost_atoms_μB": {"Ni": 1.51}, "their_moment_within_spheres_in_the_crystal_μB": {"Ni": 1.68}}, "structure": {"cell": {"a": 5.815, "c": 28.67}, "sites": [["Ba", "6c", 0, 0, 0.126], ["Ba", "6c", 0, 0, 0.2841], ["Ni", "6c", 0, 0, 0.4062], ["Te", "3a", 0, 0, 0], ["Te", "3b", 0, 0, 0.5], ["O", "18h", 0.1524, 0.8476, 0.4591], ["O", "18h", 0.1557, 0.8443, 0.0391]], "relaxed_in": "r²SCAN+U (U = 2.4 eV on Ni)", "starting_structure": "a measured one from the Crystallography Open Database", "slab": {"atoms": 200, "thickness_A": 20.6, "surface_cell": {"a": 11.63, "b": 13.05, "gamma": 63.5}}}, "ground_state": {"method": "r²SCAN+U", "program": "dft", "energy_above_hull_meV_per_atom": 0, "magnetic_order": "antiferromagnetic"}, "notes_on_the_results": {"notes": ["Another cut of this face gives 1.11 J/m²."]}, "run_times": {"this_property": ["The learned potential PET-OMat, first guess at the structure, which DFT may not use (40 atoms): 9 s on 4 vCPUs (Intel Xeon).", "The learned potential PET-OMat, screening and relaxations of candidate slabs, 8 runs: from 9 s (at most 96 atoms) to 21 min (at most 200 atoms, 8 faces) on 16 vCPUs, summing to 37 min.", "r²SCAN+U relaxation in a fixed cell, 7 runs (spin-polarised, cell with vacuum): from 4.9 min (120 atoms, 4 k-points, 7 steps) to 20 min (200 atoms, 4 k-points, 8 steps) on 16 vCPUs (AMD EPYC), summing to 58 min.", "r²SCAN+U relaxation in a fixed cell (200 atoms, 4 k-points, spin-polarised, cell with vacuum, 8 steps): 8.1 min on 32 vCPUs (AMD EPYC).", "r²SCAN+U single point, 21 runs (spin-polarised): from 25 s (40 atoms, 24 k-points) to 13 min (120 atoms, 8 k-points, cell with vacuum) on 16 vCPUs (AMD EPYC), summing to 82 min.", "r²SCAN+U single point, 4 runs (spin-polarised, cell with vacuum): from 6.1 min (240 atoms, 4 k-points) to 91 min (120 atoms, 50 k-points) on 32 vCPUs, summing to 2.5 h.", "r²SCAN+U single point with band energies, 4 runs (spin-polarised): from 17 s (40 atoms, 12 k-points, bands at 1 k-point) to 21 min (200 atoms, 4 k-points, bands at 14 k-points, cell with vacuum) on 16 vCPUs, summing to 60 min.", "r²SCAN+U single point with band energies (240 atoms, 4 k-points, bands at 10 k-points, spin-polarised, cell with vacuum): 11 min on 32 vCPUs (AMD EPYC).", "HSE06 single point with band energies (40 atoms, 12 k-points, bands at 2 k-points, spin-polarised): 64 s on 32 vCPUs (AMD EPYC).", "HSE06 single point, out of memory, 2 runs (spin-polarised, cell with vacuum): 30 s (160 atoms, 2 k-points) and 1.9 min (120 atoms, 4 k-points) on 16 vCPUs (AMD EPYC).", "HSE06 single point, 2 runs (120 atoms, 2 k-points, spin-polarised, cell with vacuum): 5.0 to 6.7 h each on 32 vCPUs (Intel Xeon).", "Together these used 525 vCPU-hours.", "These runs were for 7 cuts of its faces together."]}}